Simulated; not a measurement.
{"formula": "CsYInTe3", "space_group": "P2_1/m", "property": "Bader charges", "method": {"name": "r²SCAN+rVV10, with Bader's analysis of the density", "program": "our DFT code", "known_error": "In our tests on over 100 crystals, our DFT code's and VASP's mean charges of an element differed by 0.01 e in the median, and by about 0.3 e at most, in perchlorates, where our DFT code's match a calculation with all the electrons."}, "notes": ["Sites are numbered by element in the order of the structure's list, and are given only where an element's atoms differ by 0.05 e or more.", "A Bader charge is not an oxidation state: in a salt it's usually smaller, and in an alloy it also counts how the atoms share the space.", "Our own script averages the atoms' charges, and gives any maximum of the density on a bond between two like atoms of a non-metal or metalloid to those atoms.", "Electrons between the atoms, as in an electride, count as an atom's unless the density has a maximum there.", "The values leave out spin–orbit coupling."], "values": {"mean_charges_e": {"Cs": 0.78, "Y": 1.85, "In": 0.5, "Te": -1.04}, "charges_of_unlike_sites_e": {"Te1": -1.09, "Te2": -1.24, "Te3": -0.8}, "mean_basin_volumes_Å3": {"Cs": 39.5, "Y": 16.3, "In": 26.6, "Te": 49.3}}, "structure": {"cell": {"a": 10.426, "b": 4.333, "c": 10.677, "beta": 106.94}, "sites": [["Cs", "2e", 0.1823, 0.25, 0.2229], ["Y", "2e", 0.6434, 0.25, 0.1487], ["In", "2e", 0.1154, 0.25, 0.5667], ["Te", "2e", 0.1386, 0.25, 0.84], ["Te", "2e", 0.5598, 0.25, 0.8505], ["Te", "2e", 0.7007, 0.25, 0.4514]], "relaxed_in": "r²SCAN+rVV10", "starting_structure": "a calculated one from the Alexandria database"}, "ground_state": {"method": "r²SCAN+rVV10", "program": "our DFT code", "energy_above_hull_meV_per_atom": 67, "magnetic_order": "none"}, "run_times": {"this_property": ["Our DFT code, r²SCAN+rVV10 single point with Bader charges (12 atoms, 192 k-points): 29 s on 16 vCPUs (Intel Xeon)."]}}